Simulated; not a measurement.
{"formula": "Bi6TeO12", "space_group": "R-3", "property": "point defect", "of": {"defect": "interstitial Bi"}, "method": {"name": "r²SCAN+rVV10 supercell at one k-point, searched from several starting structures in PBEsol, relaxed in VASP, given its energies by single points in our DFT code, corrected for its size, and set against HSE06's band edges", "program": "VASP 6.6.1 for the supercells' structures, with our DFT code for their energies, our DFT code for the band edges and the permittivity, and pydefect 0.10.1 for the correction", "known_error": "This sort of defect wasn't checked systematically, but donors' levels deeper than 0.1 eV were 0.4 eV from measured ones on average, and anion vacancies' 0.6 eV; formation energies were 0.5 eV off for Schottky and Frenkel pairs, nearly all in halides, and a like calculation of neutral oxygen vacancies was 0.8 eV off. All those tests but the oxygen vacancies' had VASP's energies for the supercells, and not our DFT code's. The cells weren't relaxed again in our DFT code, which would usually change the energies only slightly."}, "notes": ["Charges from +5 to +1 were calculated, in a supercell of 76 atoms whose images lie 10.4 Å apart. There, at one mean-value k-point, away from Γ, VASP relaxed 19 defect structures with PBEsol, and then, with r²SCAN+rVV10, the best at each charge that the defect held. A relaxation stops, often at its first step in the second functional, once it is predicted to gain under 4 meV more in the first or 8 meV in the second, and that gain is counted. One that runs out of steps may have up to 50 meV left. The size correction (after Kumagai and Oba) uses a static permittivity of 21 to 40 by axis.", "Each charge's spin was chosen at a k-point that splits degenerate levels, and in PBEsol unless another came close there, so a higher one may be the true one. Only its likeliest places were calculated, so a lower one may have been missed. Only the nearest neighbours are listed, so longer bonds may be left out. In such a compound of Bi, HSE06's gap may be too wide as well as too narrow, and the levels' depths err with it. The edges' error also passes into the formation energies of charged states, and of those with a shallow or localised carrier.", "The remaining notes are on the crystal's structure and ground state.", "Without spin–orbit coupling, a wide gap in r²SCAN+rVV10 of an oxide of Bi is typically within about 10% of the measured edge of absorption.", "With spin–orbit coupling a gap in r²SCAN+rVV10 is usually too narrow, so it needn't be nearer the real one than the gap without."], "caution": "Some of these results are doubtful; see the notes after them.", "values": {"host_band_gap_eV": 3.52, "stable_charges": [3, 1], "further_charges_may_be_stable": true, "transition_levels": [{"charges": "+3/+1", "above_valence_band_eV": 1.9, "below_conduction_band_eV": 1.62}], "formation_energy_with_fermi_level_at_valence_band_top_eV": {"+3": -1.13, "+2": null, "+1": 2.67}, "formation_energy_with_fermi_level_in_mid_gap_eV": 4.16, "growth_for_these_energies": {"favours_the_defect": "most", "chemical_potentials_from_elements_at_0_K_eV": {"Bi": -0.75}, "in_equilibrium_with": ["the phases into which the crystal would decompose, in its place", "solid Bi₂O₃ from the Materials Project", "solid Bi₆Te₂O₁₅", "solid Bi₂O₂(TeO₃) from the Materials Project"]}, "opposite_growth": {"chemical_potentials_from_elements_at_0_K_eV": {"Bi": -1.72}, "in_equilibrium_with": ["the phases into which the crystal would decompose, in its place", "O₂ gas at 1000 K and 1 bar", "solid Bi₂O₃ from the Materials Project"], "adds_to_formation_energy_eV": 0.96}}, "structure": {"cell": {"a": 10.41, "c": 9.317}, "sites": [["Bi", "18f", 0.0465, 0.2393, 0.6558], ["Te", "3a", 0, 0, 0], ["O", "18f", 0.0428, 0.172, 0.8845], ["O", "18f", 0.039, 0.2019, 0.3902]], "relaxed_in": "r²SCAN+rVV10", "starting_structure": "a calculated one from the Open Quantum Materials Database"}, "ground_state": {"method": "r²SCAN+rVV10", "program": "our DFT code", "energy_above_hull_meV_per_atom": 17, "magnetic_order": "none"}, "notes_on_the_results": {"notes": ["Aligned by the mean electrostatic potential, HSE06's valence-band top lies 0.46 eV below r²SCAN+rVV10's, and its conduction-band bottom 0.27 eV above r²SCAN+rVV10's, whose gap is 2.79 eV with the supercell's settings. These values leave out spin–orbit coupling, which narrows the ground state's gap by 0.23 eV. Unless it is said below, a deep level stays put while those edges move, so its depth changes by that edge's shift.", "The formation energies and levels are from single points in our DFT code with r²SCAN+rVV10, at the same k-point, on the structures that VASP relaxed: the perfect cell's and the defect's at charges of +5, +4, +3, +2 and +1. The elements' energies are our DFT code's too, as the chemical potentials are. The structures, the spins, the orbitals that decide which states count, the band masses and the relaxation that follows a capture are VASP's. So are r²SCAN's own gap and band edges above.", "The level (+3/+1) takes more than one electron at once, but a charge between may be stable, so a negative U isn't shown. It isn't known whether the defect can turn negative.", "At a charge of +3, it has 6 O at 2.25 to 2.41 Å. At a charge of +1, it has 6 O at 2.35 to 2.40 Å. At a charge of +5, it has 6 O at 2.11 Å.", "These energies put the crystal 17 meV per atom above its competing phases of other formulas, which is within the functional's error, so it is taken as level with them, which narrows the chemical potentials' range or fixes them. From its element at 0 K, whatever else that would form, it costs 0.75 eV less.", "The following capture's numbers are only for information, and aren't settled, since the energy of one of its two charges isn't. At a charge of +5 the defect can capture an electron from the conduction-band bottom, which frees 2.53 eV. The atoms then move, by 9.6 amu^½ Å in mass-weighted distance, and give 1.31 eV to phonons, so the emission peaks at 1.22 eV. Of that relaxation, 0.39 eV is the correction for the cell's size, mostly for the ions' polarisation beyond it. The motion and its forces are only those within the cell. By the forces that set off that motion, the phonons' mean energy is 46 meV, and so the Huang–Rhys factor is 28. That makes the band 0.58 eV wide at half its height in the cold, and 0.69 eV at 300 K. The two states' parabolas cross 0.28 eV up, which is the classical barrier to capture without light. Any error in HSE06's gap passes into these energies. This capture is at the level (+5/+4), 0.99 eV above the valence-band top and 2.53 eV below the conduction-band bottom. That isn't among the levels above, since the state at a charge of +4 misses being stable by 0.29 eV where it comes nearest. In that state, with one unpaired electron and 62% of the atoms' spin on three O and one Bi, it has 6 O at 2.22 to 2.29 Å.", "At a charge of +5 the correction for the cell's size is 3.1 eV. It takes the charge as a point, and hasn't been tested here at so high a charge, so what rests on that state is less sure than usual.", "These further numbers aren't settled. With a calculated band mass of 0.96 free-electron masses, a hydrogen-like model would bind the electron at a charge of 0 by roughly 0.019 eV.", "At a charge of +5, but for the move of the valence-band top to HSE06's, holes are bound hardly more deeply than in the perfect crystal, if at all, and may lie on the host. So that charge isn't counted. Whether a charge more positive than +3 is stable isn't known, since that turns on an energy that this method can't give. No charge more negative than +1 was calculated. The defect may rearrange again to take more carriers, so which of those are stable isn't known.", "These numbers aren't settled, and are only for information. With the Fermi level at the valence-band top, the formation energy came out at −2.54 eV at a charge of +5, −1.55 eV at +4 and 6.18 eV or less at 0. A bound isn't a run's energy, but that of the next charge with a weakly bound carrier added. Counted from the valence-band top, the runs put the level (+5/+3) at 0.70 eV.", "O₂ is taken as no richer than at 1000 K and 1 bar, and all else is at 0 K. With the Fermi level near enough to the valence-band top its energy is below zero, so it would form until it had pushed the Fermi level back.", "At some charges this defect may be lower with a carrier that traps itself beside it, since such a trap wasn't sought at every charge. So the values that this is likeliest to change aren't given, and the others are for the structures that were found."]}, "run_times": {"this_property": ["Our DFT code, r²SCAN single point (19 atoms, 54 k-points): 9 s on 4 vCPUs (AMD EPYC).", "Our DFT code, r²SCAN single point (19 atoms, 144 k-points): 9 s on 16 vCPUs (AMD EPYC).", "Our DFT code, r²SCAN single point with band energies, 3 runs (19 atoms, 54 k-points): from 9 s (bands at 48 k-points) to 12 s (bands at 68 k-points) on 16 vCPUs (AMD EPYC), summing to 30 s.", "Our DFT code, r²SCAN single point with band energies (19 atoms, 80 k-points, bands at 4 k-points): 12 s on 4 vCPUs (AMD EPYC).", "Our DFT code, HSE06 single point with band energies (19 atoms, 54 k-points, bands at 3 k-points): 1.8 min on 16 vCPUs (AMD EPYC).", "Our DFT code, r²SCAN DFPT Γ-point phonons, permittivity and Born charges with their ground state (19 atoms, 54 k-points, further k-points of its own for the field's response): 49 s on 16 vCPUs (AMD EPYC).", "pydefect, finite-size charge corrections, 26 runs: 2 to 3 s each on 4 vCPUs, summing to 62 s.", "Our DFT code, r²SCAN+rVV10 single point, 6 runs (1 k-point): from 30 s (76 atoms) to 56 s (77 atoms, spin-polarised, charged cell) on 4 vCPUs (Intel Xeon), summing to 4.2 min.", "Our DFT code, r²SCAN+rVV10 single point with band energies (19 atoms, 80 k-points, bands at 4 k-points): 14 s on 4 vCPUs (Intel Xeon).", "Its runs, timed or not, include those on the perfect crystal, and any on an element, but not those behind its hull of competing phases."]}}